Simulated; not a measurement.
{"fragment": "PH", "formula": "PH", "face": "RuAl(110)", "about": "Part of a network of reactions for the thermal atomic layer deposition of RuAl on itself. The slab was cut from the crystal at rev-vdW-DF2's lattice (a = 2.993 Å), and is 6.3 Å thick, with its lowest 50% of atoms held and Al and Ru outermost. In rev-vdW-DF2 its surface energy is 42% above that of the lowest face that was tried, (100), at chemical potentials midway between those of the film's equilibria with its two neighbouring solids. In rev-vdW-DF2's tests of this slab with Cl, CO and an adatom, a finer k-mesh than the energies' moved an energy of adsorption by up to 0.007 eV (0.4%), a wider cell (where the site was the same) by 0.01 eV (0.6%), and more held layers by 0.05 eV (2.7%), where the percentages are of those energies' mean size. The clean slab has no moment in rev-vdW-DF2, but r²SCAN+rVV10 has a magnetic state that is 1 meV an atom lower, which isn't used.", "method": "Plane-wave PAW DFT. rev-vdW-DF2 made the structures and vibrations, from starts that learned potentials proposed, and r²SCAN+rVV10, optB88-vdW and RPBE are single points on those structures. optB88-vdW is close kin to rev-vdW-DF2, so their agreement shows little, and RPBE has no dispersion, so it binds large fragments too weakly. A star marks what is adsorbed. Each fragment is alone in its cell on a clean face, where a film that grows is crowded and rough. Energies are electronic, with no zero-point energy unless they say so. The slab is Al32Ru32, with its lowest 32 atoms held, in a cell of 1.01 nm² by 22.5 Å, with a dipole correction. Its k-mesh is 2×2 shifted for structures and 3×3 for energies, which are extrapolated from a Gaussian smearing of 0.2 eV. Each energy had a search for lower electronic states. rev-vdW-DF2's also tested for a magnet, and the other methods have spin only where it found one. Free molecules and solids were relaxed in rev-vdW-DF2 too, in cells and meshes of their own, and each method has one cutoff for them and the slab. Atoms count as bonded within 1.22 times the sum of their covalent radii plus 0.1 Å, and hollows of different stacking aren't told apart. Wavenumbers are with the slab held still, so by the reduced mass the stretch of a bond to one of its atoms is too low, by up to about half where that atom is much the lighter.", "search": "The learned potential PET-MAD relaxed 32 starts, which were made by docking it at random sites. It then tried 16 changes to the lowest. Another learned potential relaxed 48 more starts. DFT relaxed 2 of the proposed structures.", "known_errors": ["Against 9 binding energies of H, O and small molecules on Ru, Rh and Ir, derived from measurements, the mean absolute error was 0.33 eV (29% of the mean size) in rev-vdW-DF2, 0.49 (43%) in r²SCAN+rVV10, 0.33 (29%) in optB88-vdW and 0.29 (25%) in RPBE. In rev-vdW-DF2, all of them were too strong. RPBE's error is mostly that of NH₃ and two alkanes, which it binds too weakly or not at all. In rev-vdW-DF2, 7 differences between them of over 0.2 eV (0.61 on average) were 25% off, and 100% had the right sign. So rev-vdW-DF2 missed our pass mark (0.2 eV and 25%, with differences under 50% off and 85% right in sign). Trends between faces are barely tested. No measured case had a halogen, a precursor or a large ligand, or was on Mo or a compound.", "A random 75 early fragments were searched again, about three times as hard and from another seed. In rev-vdW-DF2 that found a state over 0.1 eV lower (3% of a mean formation energy) in 6 of them, by at most 0.8 eV. The larger ones among them had had about 50 to 65 starts on PET-MAD, where later ones have 112."], "first_starts_that_became_something_else_on_PET-MAD": {"H* + P*": 14}, "formation_energy_eV": {"reaction": "PH3(g) → PH* + H2(g)", "rev-vdW-DF2": -1.77, "r²SCAN+rVV10": -1.91, "optB88-vdW": -1.68, "RPBE": -1.3, "range": "0.61 eV, 37% of their mean size (0.23 eV without RPBE)", "signs": "agree"}, "in_rev-vdW-DF2": {"bonded": "P to 1 Al and 2 Ru", "bonds_to_the_slab_Å": {"P1–Ru(s)": [2.31, 2.31], "P1–Al(s)": [2.55]}, "own_bonds_Å": {"P1–H2": 1.47}, "bader_charge_e": -0.41, "bader_charges_e": {"P1": 0.01, "H2": -0.43}, "work_function_eV": {"clean": 4.91, "with_it": 4.97}, "d_band_centre_of_the_bonded_atoms_when_clean_eV": -0.83, "largest_move_of_a_slab_atom_Å": 0.11, "wavenumbers_cm-1": "105 250 297 383 566 2025", "poses_and_their_eV_above_it_on_the_structures_mesh": [["P to 1 Al and 2 Ru", 0.0], ["P to 2 Al and 2 Ru", 0.03]], "structure_Å": "P1 0.00 0.00 1.73; H2 1.08 -0.76 2.36; Al(s) 1.49 -1.05 -0.05; Ru(s) -1.17 -1.07 0.06; Ru(s) 0.62 1.46 0.06"}, "run_times": ["a search for a fragment's poses with the learned potential PET-MAD (66 atoms): 139 s on 16 vCPUs (Intel Xeon).", "relaxations with a learned potential, and not DFT (66 atoms): 5 s on one shared H100.", "rev-vdW-DF2 relaxation of a slab, 3 runs (64 to 66 atoms): 22 to 108 s each on 16 vCPUs (AMD EPYC, Intel Xeon).", "rev-vdW-DF2 single point on a slab, with a search for lower electronic states, 4 runs (64 to 66 atoms): 40 to 566 s each on 16 vCPUs (AMD EPYC, Intel Xeon).", "r²SCAN+rVV10 single point on a slab, with a search for lower electronic states, 2 runs (64 to 66 atoms): 60 to 265 s each on 16 vCPUs (AMD EPYC, Intel Xeon).", "optB88-vdW single point on a slab, with a search for lower electronic states, 2 runs (64 to 66 atoms): 29 to 61 s each on 16 vCPUs (AMD EPYC, Intel Xeon).", "RPBE single point on a slab, with a search for lower electronic states, 2 runs (64 to 66 atoms): 22 to 27 s each on 16 vCPUs (AMD EPYC, Intel Xeon).", "rev-vdW-DF2 force constants of an adsorbate by finite differences in the DFT code (66 atoms): 82 s on 16 vCPUs (AMD EPYC)."]}